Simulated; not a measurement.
{"formula": "K2GeOS2", "space_group": "C2/m", "property": "orbital make-up of the electronic states", "method": {"name": "r²SCAN+rVV10, with Löwdin's projections of the states", "program": "our DFT code", "known_error": "In our tests on 61 crystals, our DFT code and VASP agreed within 0.05 eV on a centre and 1 point on a share nine times in ten, but another choice of orbitals often changes a share by 10 to 60% of itself, and typically moves a centre by 0.1 eV, or by 0.3 for an early metal's d and 0.7 for a metal's p."}, "notes": ["Our DFT code projects the states on free atoms' orbitals, made orthogonal by Löwdin's method, and our own script averages over energy, so counts and shares are approximate.", "A shell's centre is the mean energy of the middle 80% of its filled states, over all its element's atoms, and its marks are the means around their 10% and 90% points. Its count includes its share of the bonds, so a formally empty shell has one too.", "Energies are from the valence-band top, and states are counted down to −12 eV, or −17 for K 3p and Ge 4s. A shell may have gaps between its marks, so its centre is a mean and needn't be a level. Weight in a distant band can pull a mark far out, and the centre too.", "The shares of the highest filled and the lowest empty state are means over any states that are degenerate with them. Those within 0.3 eV can differ, since a flatter band nearby can outweigh that state.", "The remaining notes are on the crystal's structure and ground state.", "The gap in r²SCAN+rVV10 is typically 20 to 30% too narrow, by our tests."], "caution": "Some of these results are doubtful; see the notes after them.", "values": {"filled_shells": {"K 3p": {"electrons_per_atom": 6.0, "centre_eV": -12.47, "lower_mark_eV": -12.7, "upper_mark_eV": -12.1}, "Ge 4s": {"electrons_per_atom": 0.9, "centre_eV": -8.52, "lower_mark_eV": -12.5, "upper_mark_eV": -5.3}, "Ge 4p": {"electrons_per_atom": 1.6, "centre_eV": -4.78, "lower_mark_eV": -11.2, "upper_mark_eV": -1.6}, "O 2p": {"electrons_per_atom": 5.0, "centre_eV": -3.03, "lower_mark_eV": -6.1, "upper_mark_eV": -1.1}, "S 3p": {"electrons_per_atom": 4.9, "centre_eV": -0.99, "lower_mark_eV": -3.5, "upper_mark_eV": -0.2}}, "shares_within_0.3_eV_of_the_valence_band_top_percent": {"S 3p": 92, "O 2p": 5, "Ge 4p": 1, "the rest": 3}, "shares_within_0.3_eV_of_the_conduction_band_bottom_percent": {"S 3p": 20, "Ge 4s": 16, "O 2p": 3, "the rest": 61}, "shares_of_the_highest_filled_state_percent": {"S 3p": 90, "O 2p": 7, "Ge 4p": 1, "the rest": 2}, "shares_of_the_lowest_empty_state_percent": {"S 3p": 16, "Ge 4s": 13, "O 2p": 2, "the rest": 68}}, "structure": {"cell": {"a": 13.364, "b": 6.323, "c": 9.184, "beta": 130.12}, "sites": [["K", "4i", 0.0669, 0, 0.3133], ["K", "4i", 0.3137, 0, 0.1985], ["Ge", "4i", 0.385, 0, 0.8252], ["O", "4g", 0, 0.2973, 0], ["S", "4i", 0.2024, 0, 0.7707], ["S", "4i", 0.3817, 0, 0.5887]], "relaxed_in": "r²SCAN+rVV10", "starting_structure": "a calculated one, made by putting other elements into a structure from the Materials Project or the Crystallography Open Database and relaxing it with the learned potential PET-OMat"}, "ground_state": {"method": "r²SCAN+rVV10", "program": "our DFT code", "energy_above_hull_meV_per_atom": 18, "magnetic_order": "none"}, "notes_on_the_results": {"notes": ["What a shell has below the lowest energy that is counted, as in the 2s bands of N, O and F, is left out, so its count can be short. That limit may run through a band here, so the marks and centres of Ge 4p may depend on it.", "The highest energy at which K 3p holds most of the states is −12.33 eV, and the next band begins 0.15 eV above that.", "The rest of the states lies in shells that aren't named, such as most elements' outer s, or in no orbital, as between the atoms. At the conduction-band bottom it is so large that the named shells are a poor description. Most metals' empty p shells aren't projected on, so their neighbours' counts and shares take in part of that weight."]}, "run_times": {"this_property": ["Our DFT code, r²SCAN+rVV10 single point with density of states (12 atoms, 5×5×5 k-mesh, 11×11×11 k-mesh for the density of states): 86 s on 16 vCPUs (Intel Xeon)."]}}